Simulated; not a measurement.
{"formula": "BiCu3Se4", "space_group": "I-42m", "property": "relaxed structure and formation energy", "method": {"name": "r²SCAN", "program": "dft", "known_error": "On compounds other than oxides and halides in our tests, it missed measured formation enthalpies by 0.06 eV per atom and volumes by 1.6% on average. Its competing phases and elements may have used any of our builds. Put on one zero, their energies agreed within 0.13 meV per atom in nine of ten, but about one magnetic run in fifty ended in another state."}, "notes": ["A learned potential took the relaxation's first steps, and DFT finished it. No distortion of lower symmetry was looked for, except any that an order of spins or orbitals brings, so the crystal may be unstable against one.", "The values with spin–orbit coupling rest on a further run, with no atom moved. All the others leave it out. In our tests on four compounds of Pb, formation energies lay 0.12 eV per atom below measured enthalpies on average without the coupling, and 0.03 below with it.", "The hull is built from a list of measured and predicted phases of these elements, in the same method. Most of those were relaxed by a learned potential and then loosely by DFT, which in a few left the potential's cell as it was.", "In our tests the cohesive energies of 22 transition metals missed by 0.4 eV per atom on average, and a compound carries its elements' errors in proportion.", "Without spin–orbit coupling, which lowers free atoms of Tl, Pb, Bi and Po, the cohesive energy is too high.", "The states at the Fermi level are averaged over about 0.1 eV.", "A label such as Cu1 counts that element's sites, in the structure's order.", "The formation energy is relative to rhombohedral Bi, fcc Cu and trigonal Se."], "values": {"formation_energy_eV_per_atom": -0.233, "energy_above_hull_meV_per_atom": 38, "cohesive_energy_eV_per_atom": 3.24, "band_gap_eV": 0.0, "states_at_fermi_level_per_eV_per_atom": 0.56, "unenhanced_sommerfeld_coefficient_mJ_per_K2_per_mol_of_atoms": 1.33, "density_g_per_cm3": 6.36, "volume_Å3_per_atom": 23.37, "magnetic_order": "none", "formation_energy_with_spin_orbit_eV_per_atom": -0.21, "band_gap_with_spin_orbit_eV": 0.0, "states_at_fermi_level_with_spin_orbit_per_eV_per_atom": 0.55, "dimensions_of_bonding": 3, "is_polar": false, "nearest_neighbours_Å": {"Cu–Se": 2.39, "Bi–Se": 2.75}, "neighbours": {"Bi": "4 Se at 2.75 Å [BiSe₄ tetrahedron]", "Cu1": "4 Se at 2.39 Å [CuSe₄ tetrahedron, angles 98 to 116°]", "Cu2": "4 Se at 2.40 Å [CuSe₄ tetrahedron, angles 106 to 116°]", "Se": "3 Cu (1 at 2.39 and 2 at 2.40 Å) and 1 Bi at 2.75 Å"}, "lowest_mixture_of_other_formulas": [{"formula": "CuSe", "space_group": "P-3m1", "share_of_atoms": 0.375, "formation_energy_eV_per_atom": -0.203, "structure_is_from": "our own calculations"}, {"formula": "Bi2Se3", "space_group": "R-3m", "share_of_atoms": 0.312, "formation_energy_eV_per_atom": -0.431, "structure_is_from": "the Materials Project"}, {"formula": "Cu3Se2", "space_group": "P-42_1m", "share_of_atoms": 0.312, "formation_energy_eV_per_atom": -0.191, "structure_is_from": "the Materials Project"}], "energy_above_that_mixture_meV_per_atom": 38}, "structure": {"cell": {"a": 5.735, "c": 11.369}, "sites": [["Bi", "2a", 0, 0, 0], ["Cu", "2b", 0, 0, 0.5], ["Cu", "4d", 0, 0.5, 0.25], ["Se", "8i", 0.2219, 0.2219, 0.3616]], "relaxed_in": "r²SCAN", "before_relaxation": {"source": "a calculated one from the Alexandria database", "space_group": "I-42m", "cell": {"a": 5.785, "c": 11.509}, "sites": [["Bi", "2a", 0, 0, 0], ["Cu", "2b", 0, 0, 0.5], ["Cu", "4d", 0, 0.5, 0.25], ["Se", "8i", 0.2214, 0.2214, 0.3616]]}}, "notes_on_the_results": {"notes": ["Through its 4 Se, Bi shares corners with 12 Cu. Through its 4 Se, each Cu shares corners with 4 Bi and 8 Cu (Cu–Se–Cu 115°).", "An estimate puts this formula's other structure higher. It rests on a stored DFT result in the DFT code's r²SCAN+rVV10, shifted by a fit to the scale of the DFT code's r²SCAN. Only the shift depends on a structure that a learned potential relaxed. The nearest is in space group Pmn2_1, and is estimated to lie about 10 meV per atom higher.", "The relaxed crystal is itself among the listed phases, one built by analogy with a form of Cu₃SbSe₄.", "No lower state came from starting with parallel or opposed spins."]}, "run_times": {"relaxation_and_ground_state": ["The learned potential PET-MAD, first guess at the structure, which DFT may not use (8 atoms): 13 s on 4 vCPUs (Intel Xeon).", "r²SCAN single point, 9 runs (8 atoms): from 12 s (6×6×6 k-mesh, light settings) to 25 s (432 k-points) on 4 vCPUs (AMD EPYC), summing to 2.7 min.", "r²SCAN single point, 3 runs (16 atoms, spin-polarised, light settings): from 16 s (100 k-points) to 23 s (108 k-points) on 16 vCPUs (AMD EPYC), summing to 57 s.", "r²SCAN relaxation (8 atoms, 200 k-points, 4 steps): 26 s on 4 vCPUs (AMD EPYC).", "r²SCAN single point with band energies (8 atoms, 245 k-points, bands at 105 k-points): 30 s on 4 vCPUs (AMD EPYC).", "r²SCAN single point with density of states (8 atoms, 5×5×5 k-mesh, 10×10×10 k-mesh for the density of states): 20 s on 4 vCPUs (AMD EPYC).", "r²SCAN+SOC single point with density of states (8 atoms, 5×5×5 k-mesh, 10×10×10 k-mesh for the density of states): 27 s on 16 vCPUs (AMD EPYC).", "Together these used 39 vCPU-minutes."]}}